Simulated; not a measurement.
{"material": "amorphous Al₃₉Hf₂₅Sr₂₁Y₁₅ oxide", "nominal_atomic_percent": {"Al": 15.48, "Hf": 9.92, "O": 60.32, "Sr": 8.33, "Y": 5.95}, "how_its_cells_were_made": "The learned potential PET-MAD-S 1.6 cooled 6 melts of about 101 atoms (starting temperature 4100 to 4400 K) at 90 to 98 K/ps, with its pressure corrected to DFT's, to 45% of their starting temperature, and then to 300 K in a few ps. VASP, in r²SCAN+rVV10 without spin, then relaxed each glass's atoms and volume at 0 K. Springs kept the hot anions from pairing. So fast a quench leaves more disorder than a real glass has, and the composition may really crystallise or unmix.", "cell": "Number 2 of 6. One cell's values scatter about the glass's.", "atoms_in_the_cell": {"Al": 16, "Hf": 10, "O": 62, "Sr": 9, "Y": 6}, "structure": {"method": "A learned potential's quench, last relaxed in r²SCAN+rVV10 by our DFT code.", "cubic_cell_side_angstrom": 11.155, "positions_angstrom": {"Al": [[0.67, 2.32, 5.54], [0.68, 5.74, 1.74], [5.59, 5.07, 4.29], [1.5, 10.4, 5.86], [11.03, 4.56, 7.41], [2.81, 10.42, 2.77], [8.93, 1.18, 10.24], [8.98, 2.63, 5.94], [2.58, 2.91, 7.66], [3.89, 9.22, 5.09], [6.95, 5.49, 1.73], [3.03, 5.58, 8.99], [7.1, 0.09, 1.79], [6.82, 9.08, 7.89], [6.83, 2.38, 4.04], [1.68, 2.16, 2.62]], "Hf": [[6.29, 10.93, 10.12], [4.64, 7.15, 6.83], [7.07, 4.92, 7.47], [10.85, 7.02, 9.9], [9.07, 4.77, 10.63], [0.08, 8.68, 3.68], [1.65, 7.79, 7.4], [3.47, 10.71, 8.26], [3.79, 4.41, 1.92], [3.69, 0.74, 0.29]], "O": [[2.2, 3.24, 5.94], [9.62, 7.55, 4.28], [0.83, 3.21, 8.11], [8.52, 4.82, 1.45], [8.55, 5.7, 6.26], [3.67, 2.79, 0.59], [2.38, 5.55, 1.16], [4.15, 9.54, 3.41], [7.01, 5.75, 3.48], [7.76, 0.81, 9.0], [1.66, 9.88, 7.74], [6.74, 7.13, 1.12], [10.12, 5.09, 8.83], [6.24, 1.36, 5.36], [10.52, 3.53, 5.99], [10.97, 5.39, 0.2], [4.27, 5.83, 3.42], [3.05, 0.99, 2.57], [10.33, 9.83, 2.47], [0.97, 7.27, 2.65], [3.7, 1.52, 7.53], [2.34, 0.82, 9.89], [8.26, 9.25, 6.94], [3.67, 8.44, 8.09], [10.83, 8.15, 8.27], [6.42, 7.25, 7.88], [7.24, 4.91, 9.59], [2.61, 10.16, 1.07], [0.77, 1.97, 1.15], [0.42, 6.1, 6.63], [9.19, 0.95, 5.94], [2.88, 7.84, 5.6], [0.87, 0.79, 6.31], [0.28, 8.98, 5.82], [7.5, 1.44, 2.76], [3.07, 5.94, 7.27], [5.71, 10.53, 7.93], [5.29, 1.54, 9.87], [5.67, 5.51, 5.97], [11.02, 4.84, 3.03], [2.99, 3.84, 9.16], [5.45, 3.42, 3.76], [7.92, 3.16, 7.22], [1.7, 6.71, 9.3], [5.66, 4.59, 1.01], [5.45, 8.58, 5.62], [9.32, 2.79, 10.83], [8.3, 3.3, 4.43], [7.34, 9.77, 2.64], [5.57, 0.09, 0.93], [4.28, 10.25, 10.11], [2.62, 3.52, 3.2], [8.86, 6.89, 10.41], [7.05, 9.08, 9.69], [0.22, 8.34, 0.02], [0.47, 1.99, 3.85], [1.6, 10.12, 4.01], [3.33, 10.59, 5.97], [8.14, 0.09, 0.31], [5.5, 3.74, 7.94], [10.55, 0.72, 9.82], [4.43, 6.07, 9.92]], "Sr": [[0.34, 10.65, 0.52], [5.91, 8.02, 3.18], [3.84, 1.74, 4.89], [9.75, 2.6, 2.3], [7.77, 10.57, 4.91], [2.79, 7.92, 0.09], [10.25, 10.79, 7.68], [2.01, 5.46, 4.72], [8.78, 8.65, 1.02]], "Y": [[6.18, 1.68, 7.58], [5.08, 3.7, 10.13], [0.83, 2.44, 10.17], [6.49, 6.98, 10.14], [9.16, 5.38, 4.09], [9.63, 7.57, 6.51]]}}, "density": {"method": "The volume that VASP's r²SCAN+rVV10 gave after the learned potential's quench.", "known_error": "It was 4% from the measured density (root mean square) in 45 oxide glasses and dense films.", "g_per_cm3": 5.42}, "thermal_conductivity": {"method": "Calculated by the harmonic theory of Allen and Feldman, in r²SCAN+rVV10 without spin, by our plane-wave PAW DFT code. That relaxed the cell's atoms again at its volume, to 0.003 eV/Å, and found its force constants by perturbation theory, at 500 eV and Γ. They were interpolated to 4×4×4 wavevectors, with the long-ranged forces of the Born charges. A mode's diffusivity sums its couplings to the others by the heat flux, and we gave that sum's delta function a Gaussian's standard deviation of 1.1 meV, which is four spacings of the lower half of the modes. The modes have Bose–Einstein statistics, and the structure is frozen at every temperature. Anharmonicity, the long free paths of sound waves, any electrons' heat and a film's interfaces are left out.", "known_error": "It usually reads low, and it failed its check on films. For about 55 bulk oxide glasses at room temperature, it gave a median 0.8 of the measured value, and 0.65 to 1.1 for eight in ten. About a quarter of those were measured as diffusivities, which we multiplied by our own heat capacities. For 19 oxide and nitride films the median was 0.8 too, but that range was 0.5 to 1.6, and it predicted the changes between one laboratory's films no better than assuming none. In–Zn and In–Ga–Zn oxides read 0.45 to 0.75, and no oxide of Hf or Zr could be checked. Other temperatures are nearly unchecked, and the cold values can be much lower still, as Si₃N₄'s was at 100 K.", "at_300_k_w_per_m_k": 0.725, "along_x_y_and_z_at_300_k_w_per_m_k": [0.731, 0.678, 0.767], "by_temperature_w_per_m_k": {"100 K": 0.362, "150 K": 0.5, "200 K": 0.601, "250 K": 0.673, "300 K": 0.725, "400 K": 0.792, "500 K": 0.829, "600 K": 0.852}}, "dielectric_response": {"method": "Perturbation theory in r²SCAN+rVV10 by our DFT code, on a shifted 2×2×2 mesh, with the ions' part from the harmonic modes at Γ. One soft mode can dominate that part in a cell.", "known_error": "These weren't themselves checked against measurements. In 356 oxide cells both constants were a median 2% above those of a method in VASP, whose static constant erred by about 25% against measured oxides. That one was 1.6 to 1.8 times too high for five of nine films with much La or Zr, and only 0.4 to 0.6 of the four highest measured constants, those of Nb₂O₅, SrTa₂O₆, LaLuO₃ and a bismuth borate.", "electronic_dielectric_constant": 3.37, "static_dielectric_constant": 14.1, "mean_born_charges_e": {"Al": 2.69, "Hf": 4.45, "O": -2.13, "Sr": 2.52, "Y": 3.66}}, "run_times": ["r²SCAN+rVV10 relaxation, perturbation theory with a field and Allen–Feldman sums in our DFT code (103 atoms): 608 s on 16 vCPUs (AMD EPYC)."]}